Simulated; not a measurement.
{"formula": "Sc4W2Sn3C3", "space_group": "C2/c", "property": "band gap", "method": {"name": "HSE06, without phonons or spin–orbit coupling", "program": "dft", "known_error": "In our tests HSE06 closed several narrow gaps, of up to 0.3 eV, and an optical one of 0.75 eV. A zero can also be false where the real crystal has a lower symmetry."}, "structure": {"cell": {"a": 9.836, "b": 5.712, "c": 14.387, "beta": 102.94}, "sites": [["Sc", "8f", 0.1117, 0.0738, 0.0876], ["Sc", "8f", 0.2162, 0.0896, 0.4123], ["W", "8f", 0.0662, 0.4104, 0.9262], ["Sn", "4e", 0, 0.8859, 0.25], ["Sn", "8f", 0.1541, 0.4315, 0.2487], ["C", "4c", 0.25, 0.25, 0], ["C", "8f", 0.0781, 0.2651, 0.5]], "relaxed_in": "r²SCAN", "starting_structure": "a calculated one from the Open Quantum Materials Database"}, "values": {"band_gap_eV": 0.0, "band_gap_with_spin_orbit_eV": null}, "ground_state": {"method": "r²SCAN", "program": "dft", "energy_above_hull_meV_per_atom": 0, "band_gap_eV": 0.0, "band_gap_with_spin_orbit_eV": 0.0, "magnetic_order": "none"}, "notes_on_the_results": {"notes": ["HSE06 with spin–orbit coupling wasn't run, since so plain a metal would have no gap with it either."]}, "run_times": {"this_property": ["HSE06 single point with band energies (24 atoms, 42 k-points, bands at 14 k-points): 87 s on 16 vCPUs (Intel Xeon)."]}}